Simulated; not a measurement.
{"pair": "Zn–Y", "atomic_numbers": [30, 39], "series": ["Short-range repulsion between Zn and another atom", "Short-range repulsion between Y and another atom"], "about": "The energy of two neutral atoms as they're pushed together, over that of the separate atoms in the same method. It sets how an ion scatters and slows in plasma etching, sputtering and implantation. Each value is that of the lowest electronic state found with the nuclei at rest. A real collision can be too fast to stay in that state, and can eject electrons, and in a solid the neighbours change the last few eV.", "method": "All-electron calculations in PySCF, spin-unrestricted, with scalar relativity (spin-free X2C), Gaussian nuclei, density fitting and no spin–orbit coupling. The basis is Dyall's uncontracted all-electron triple-zeta one, to which we added even-tempered diffuse functions, and d and f functions in its gaps. It has no counterpoise correction. Of the functionals, r²SCAN is the main one, and only ωB97M-V has a term for dispersion.", "search": "At each distance r²SCAN searched the spins and the numbers of filled σ, π, δ and φ orbitals, in the like double-zeta basis, with real orbitals and the symmetry C2v. It moved one electron at a time, tried the neighbouring distances' configurations and orbitals, and tried opposite spins on the two atoms. The other methods ranked up to twelve of its configurations within 2 eV of its lowest, in that basis. Its own lowest few and each of theirs were then run in the triple-zeta basis, where each method gives its lowest. They all start from r²SCAN's orbitals, so they can miss a state that it puts higher or lacks, as where Hartree–Fock would part the two spins further, or slide into another of the same symmetry. No solution's stability was tested, so one may be a saddle point, and too high. For each free atom, up to eight within 2 eV were run in every method. A d-block atom was also run from every high-spin filling of its s and d orbitals, and of their hybrids. Under about 100 eV, Hartree–Fock then made a like search of its own for the pair, and gives the lower of its two results. MP2 and CCSD(T) weren't run on that search's states.", "correlated_methods": "CCSD(T) is unrestricted MP2 in the triple-zeta basis, plus the difference between CCSD(T) and MP2 in the double-zeta one, without its highest empty orbitals. For the pair it's the lowest over the configurations that are lowest in r²SCAN, ωB97M-V or MP2. A run with an amplitude over 0.6 has broken down, and isn't counted, for the pair or for an atom. CCSD(T) also needs the same Hartree–Fock determinant in both bases. So under 100 eV it isn't given where a jump in the difference between their MP2 correlation energies suggests otherwise, as at about 0.2% of points. MP2 and CCSD(T) correlate the outer 23 of the 69 electrons, and are given only at distances where a gap still lies between those and the rest. In MP2 tests of four heavy pairs that freeze shallow shells, that raised the repulsion by up to 4% at 20 to 110 eV, and by up to 16% at a few eV.", "formulas": "ZBL, Kr–C and Molière aren't calculations of this pair. They're the general screened Coulomb formulas that simulators of sputtering and implantation use, with the last two on Firsov's screening length, as in SDTrimSP's manual (Mutzke et al., report IPP 2019-02).", "numerical_checks": "A sample of 89 pairs was searched again, about twice as widely. Atoms with open d shells are the hardest to search, and there is one such atom in 39 of those pairs, and two in 14. Of the sample's 1845 distances, the second search was over 0.05 eV lower at 5 (at worst by 0.08 eV, for Mg–La at 2.2 Å, or 4% of its energy of 2.11 eV), and the first at 4 (at worst by 0.12 eV, for Br–Zr at 2 Å, or 7.1% of its energy of -1.67 eV). At 24 test geometries of 12 pairs, a much finer grid, exact integrals on the same density, and dropping fewer nearly dependent functions each moved r²SCAN's repulsion by at most 0.004 eV, and at most 0.7%.", "lab_check": "This sort of pair hasn't been checked against measurements, which we have only for pairs of noble gases. Pairs of noble gases missed our check against 26 curves of 14 pairs, which were fitted to the scattering of fast beams between 1954 and 1974, and mostly come from one review (Leonas, Sov. Phys. Usp. 15, 266 (1973)). At the middles of those curves, from 0.4 to 78 eV, r²SCAN's closest approach is off by a mean 5.4% (the mark was 5%, the signed mean is +3.7% and the worst 13%), CCSD(T)'s by 5.4% and the ZBL formula's by 9.7%. In its changes between pairs, of a mean 0.61 Å, r²SCAN is off by 21% (the mark was a third), with the right sign in 219 of the 222 over 0.1 Å.", "doubts": ["Some of these results are doubtful; see the notes after them."], "free_atoms_in_r²SCAN": {"Zn": {"spin": 0, "highest_filled_level_eV": -6.22}, "Y": {"spin": 1, "highest_filled_level_eV": -3.2}}, "energies_eV": [{"distance_Å": 0.25, "r²SCAN": 11822.9, "LDA": 11799.5, "PBE0": 11816.7, "ωB97M-V": 11823.0, "Hartree–Fock": 11828.3, "ZBL": 11897.2, "Kr–C": 11629.5, "Molière": 11686.5}, {"distance_Å": 0.3, "r²SCAN": 7594.6, "LDA": 7577.2, "PBE0": 7589.9, "ωB97M-V": 7594.8, "Hartree–Fock": 7597.6, "ZBL": 7687.2, "Kr–C": 7557.7, "Molière": 7879.8}, {"distance_Å": 0.35, "r²SCAN": 5088.6, "LDA": 5075.1, "PBE0": 5085.8, "ωB97M-V": 5089.6, "Hartree–Fock": 5092.8, "ZBL": 5186.4, "Kr–C": 5115.9, "Molière": 5559.2}, {"distance_Å": 0.4, "r²SCAN": 3552.8, "LDA": 3540.9, "PBE0": 3551.4, "ωB97M-V": 3554.5, "Hartree–Fock": 3561.2, "MP2": 3557.4, "CCSD(T)": 3558.4, "ZBL": 3619.4, "Kr–C": 3572.9, "Molière": 4048.4}, {"distance_Å": 0.45, "r²SCAN": 2531.1, "LDA": 2520.8, "PBE0": 2529.1, "ωB97M-V": 2532.2, "Hartree–Fock": 2535.6, "MP2": 2535.0, "CCSD(T)": 2535.0, "ZBL": 2595.4, "Kr–C": 2558.6, "Molière": 3016.0}, {"distance_Å": 0.5, "r²SCAN": 1851.6, "LDA": 1843.2, "PBE0": 1849.9, "ωB97M-V": 1852.6, "Hartree–Fock": 1854.8, "MP2": 1854.6, "CCSD(T)": 1854.5, "ZBL": 1902.7, "Kr–C": 1870.9, "Molière": 2285.0}, {"distance_Å": 0.6, "r²SCAN": 1041.2, "LDA": 1035.5, "PBE0": 1040.9, "ωB97M-V": 1042.9, "Hartree–Fock": 1045.2, "MP2": 1043.5, "CCSD(T)": 1043.7, "ZBL": 1077.2, "Kr–C": 1051.8, "Molière": 1358.9}, {"distance_Å": 0.7, "r²SCAN": 569.5, "LDA": 566.1, "PBE0": 569.4, "ωB97M-V": 571.0, "Hartree–Fock": 571.0, "MP2": 569.7, "CCSD(T)": 570.0, "ZBL": 642.6, "Kr–C": 623.0, "Molière": 834.9}, {"distance_Å": 0.8, "r²SCAN": 329.0, "LDA": 326.6, "PBE0": 329.2, "ωB97M-V": 330.5, "Hartree–Fock": 330.5, "MP2": 329.0, "CCSD(T)": 329.4, "ZBL": 398.5, "Kr–C": 383.7, "Molière": 524.5}, {"distance_Å": 0.9, "r²SCAN": 201.0, "LDA": 199.2, "PBE0": 201.4, "ωB97M-V": 202.4, "Hartree–Fock": 202.9, "MP2": 201.0, "CCSD(T)": 201.5, "ZBL": 254.7, "Kr–C": 243.3, "Molière": 334.9}, {"distance_Å": 1.0, "r²SCAN": 127.9, "LDA": 126.4, "PBE0": 128.4, "ωB97M-V": 129.2, "Hartree–Fock": 130.3, "MP2": 127.9, "CCSD(T)": 128.7, "ZBL": 166.9, "Kr–C": 157.7, "Molière": 216.6}, {"distance_Å": 1.1, "r²SCAN": 83.34, "LDA": 82.0, "PBE0": 83.9, "ωB97M-V": 84.66, "Hartree–Fock": 86.23, "MP2": 83.35, "CCSD(T)": 84.33, "ZBL": 111.7, "Kr–C": 104.0, "Molière": 141.5}, {"distance_Å": 1.2, "r²SCAN": 55.07, "LDA": 53.77, "PBE0": 55.69, "ωB97M-V": 56.32, "Hartree–Fock": 58.2, "MP2": 55.0, "CCSD(T)": 56.07, "ZBL": 76.18, "Kr–C": 69.48, "Molière": 93.19}, {"distance_Å": 1.3, "r²SCAN": 36.8, "LDA": 35.58, "PBE0": 37.44, "ωB97M-V": 37.92, "Hartree–Fock": 39.94, "MP2": 36.77, "CCSD(T)": 37.8, "ZBL": 52.84, "Kr–C": 46.9, "Molière": 61.82}, {"distance_Å": 1.4, "r²SCAN": 24.88, "LDA": 23.81, "PBE0": 25.52, "ωB97M-V": 25.95, "Hartree–Fock": 27.81, "MP2": 25.04, "CCSD(T)": 25.92, "ZBL": 37.23, "Kr–C": 31.91, "Molière": 41.25}, {"distance_Å": 1.5, "r²SCAN": 17.03, "LDA": 16.07, "PBE0": 17.61, "ωB97M-V": 18.06, "Hartree–Fock": 19.71, "MP2": 17.37, "CCSD(T)": 18.05, "ZBL": 26.61, "Kr–C": 21.86, "Molière": 27.67}, {"distance_Å": 1.6, "r²SCAN": 11.74, "LDA": 10.88, "PBE0": 12.27, "ωB97M-V": 12.72, "Hartree–Fock": 14.21, "MP2": 12.24, "CCSD(T)": 12.77, "ZBL": 19.27, "Kr–C": 15.05, "Molière": 18.64}, {"distance_Å": 1.8, "r²SCAN": 5.579, "LDA": 4.907, "PBE0": 6.038, "ωB97M-V": 6.497, "Hartree–Fock": 7.649, "MP2": 6.247, "CCSD(T)": 6.581, "ZBL": 10.46, "Kr–C": 7.236, "Molière": 8.555}, {"distance_Å": 2.0, "r²SCAN": 2.492, "LDA": 1.99, "PBE0": 2.875, "ωB97M-V": 3.34, "Hartree–Fock": 4.171, "MP2": 3.18, "CCSD(T)": 3.414, "ZBL": 5.908, "Kr–C": 3.526, "Molière": 3.976}, {"distance_Å": 2.2, "r²SCAN": 0.919, "LDA": 0.565, "PBE0": 1.245, "ωB97M-V": 1.716, "Hartree–Fock": 2.268, "MP2": 1.613, "CCSD(T)": 1.769, "ZBL": 3.443, "Kr–C": 1.737, "Molière": 1.867}, {"distance_Å": 2.4, "r²SCAN": 0.165, "LDA": -0.062, "PBE0": 0.461, "ωB97M-V": 0.838, "Hartree–Fock": 1.275, "MP2": 0.909, "CCSD(T)": 0.839, "ZBL": 2.056, "Kr–C": 0.863, "Molière": 0.884}, {"distance_Å": 2.6, "r²SCAN": -0.134, "LDA": -0.375, "PBE0": 0.13, "ωB97M-V": 0.3, "Hartree–Fock": 0.816, "MP2": 0.274, "CCSD(T)": 0.247, "ZBL": 1.252, "Kr–C": 0.432, "Molière": 0.421}, {"distance_Å": 2.8, "r²SCAN": -0.269, "LDA": -0.534, "PBE0": -0.122, "ωB97M-V": 0.042, "Hartree–Fock": 0.566, "MP2": -0.016, "CCSD(T)": -0.008, "ZBL": 0.773, "Kr–C": 0.217, "Molière": 0.202}], "closest_approach": {"about": "The turning point of a head-on collision with that energy in the centre-of-mass frame, by interpolating each method's energies.", "values": [{"energy_eV": 1, "distance_Å": {"r²SCAN": 2.185, "LDA": 2.12, "PBE0": 2.248, "ωB97M-V": 2.355, "Hartree–Fock": 2.503, "MP2": 2.373, "CCSD(T)": 2.359, "ZBL": 2.693, "Kr–C": 2.358, "Molière": 2.367}, "formulas'_errors_in_%_of_r²SCAN's_distance": {"ZBL": 23.2, "Kr–C": 7.9, "Molière": 8.3}, "of_the_methods_but_Hartree–Fock": {"spread_in_%_of_r²SCAN's_distance": 11.6, "against_ZBL": "all stop the atoms closer together"}}, {"energy_eV": 3, "distance_Å": {"r²SCAN": 1.956, "LDA": 1.914, "PBE0": 1.989, "ωB97M-V": 2.032, "Hartree–Fock": 2.107, "MP2": 2.017, "CCSD(T)": 2.04, "ZBL": 2.253, "Kr–C": 2.045, "Molière": 2.074}, "formulas'_errors_in_%_of_r²SCAN's_distance": {"ZBL": 15.1, "Kr–C": 4.6, "Molière": 6.0}, "of_the_methods_but_Hartree–Fock": {"spread_in_%_of_r²SCAN's_distance": 6.5, "against_ZBL": "all stop the atoms closer together"}}, {"energy_eV": 10, "distance_Å": {"r²SCAN": 1.643, "LDA": 1.621, "PBE0": 1.658, "ωB97M-V": 1.671, "Hartree–Fock": 1.712, "MP2": 1.659, "CCSD(T)": 1.673, "ZBL": 1.815, "Kr–C": 1.711, "Molière": 1.76}, "formulas'_errors_in_%_of_r²SCAN's_distance": {"ZBL": 10.5, "Kr–C": 4.1, "Molière": 7.1}, "of_the_methods_but_Hartree–Fock": {"spread_in_%_of_r²SCAN's_distance": 3.1, "against_ZBL": "all stop the atoms closer together"}}, {"energy_eV": 30, "distance_Å": {"r²SCAN": 1.352, "LDA": 1.342, "PBE0": 1.357, "ωB97M-V": 1.361, "Hartree–Fock": 1.379, "MP2": 1.352, "CCSD(T)": 1.361, "ZBL": 1.464, "Kr–C": 1.416, "Molière": 1.48}, "formulas'_errors_in_%_of_r²SCAN's_distance": {"ZBL": 8.3, "Kr–C": 4.8, "Molière": 9.5}, "of_the_methods_but_Hartree–Fock": {"spread_in_%_of_r²SCAN's_distance": 1.4, "against_ZBL": "all stop the atoms closer together"}}, {"energy_eV": 100, "distance_Å": {"r²SCAN": 1.057, "LDA": 1.054, "PBE0": 1.058, "ωB97M-V": 1.06, "Hartree–Fock": 1.063, "MP2": 1.057, "CCSD(T)": 1.059, "ZBL": 1.128, "Kr–C": 1.11, "Molière": 1.183}, "formulas'_errors_in_%_of_r²SCAN's_distance": {"ZBL": 6.8, "Kr–C": 5.0, "Molière": 11.9}, "of_the_methods_but_Hartree–Fock": {"spread_in_%_of_r²SCAN's_distance": 0.6, "against_ZBL": "all stop the atoms closer together"}}, {"energy_eV": 300, "distance_Å": {"r²SCAN": 0.818, "LDA": 0.817, "PBE0": 0.818, "ωB97M-V": 0.819, "Hartree–Fock": 0.819, "MP2": 0.818, "CCSD(T)": 0.818, "ZBL": 0.863, "Kr–C": 0.853, "Molière": 0.925}, "formulas'_errors_in_%_of_r²SCAN's_distance": {"ZBL": 5.5, "Kr–C": 4.3, "Molière": 13.1}, "of_the_methods_but_Hartree–Fock": {"spread_in_%_of_r²SCAN's_distance": 0.3, "against_ZBL": "all stop the atoms closer together"}}, {"energy_eV": 1000, "distance_Å": {"r²SCAN": 0.607, "LDA": 0.606, "PBE0": 0.607, "ωB97M-V": 0.607, "Hartree–Fock": 0.608, "MP2": 0.607, "CCSD(T)": 0.607, "ZBL": 0.614, "Kr–C": 0.609, "Molière": 0.662}, "formulas'_errors_in_%_of_r²SCAN's_distance": {"ZBL": 1.2, "Kr–C": 0.4, "Molière": 9.1}, "of_the_methods_but_Hartree–Fock": {"spread_in_%_of_r²SCAN's_distance": 0.2, "against_ZBL": "all stop the atoms closer together"}}, {"energy_eV": 3000, "distance_Å": {"r²SCAN": 0.4245, "LDA": 0.424, "PBE0": 0.4244, "ωB97M-V": 0.4246, "Hartree–Fock": 0.4248, "MP2": 0.4246, "CCSD(T)": 0.4246, "ZBL": 0.4278, "Kr–C": 0.4257, "Molière": 0.4509}, "formulas'_errors_in_%_of_r²SCAN's_distance": {"ZBL": 0.8, "Kr–C": 0.3, "Molière": 6.2}, "of_the_methods_but_Hartree–Fock": {"spread_in_%_of_r²SCAN's_distance": 0.2, "against_ZBL": "all stop the atoms closer together"}}]}, "momentum_transfer_cross_section": {"about": "The classical scattering integral of 1 − cos θ over the impact area, at that energy in the centre-of-mass frame, by our own quadrature. A calculated curve counts only where it's positive, so the pair's attraction is left out. The nuclear stopping is the energy that the moving atom loses to one at rest, integrated over the impact area, and so is that area times half its loss in a head-on collision. It's for the elements' mean masses, and leaves out electronic stopping.", "values": [{"energy_eV": 100, "area_Å²": {"r²SCAN": 4.09, "LDA": 4.06, "PBE0": 4.11, "ωB97M-V": 4.12, "MP2": 4.08, "CCSD(T)": 4.11, "ZBL": 4.68, "Kr–C": 4.5, "Molière": 5.04}, "formulas'_errors_in_%_of_r²SCAN's_area": {"ZBL": 14.4, "Kr–C": 9.9, "Molière": 23.2}, "nuclear_stopping": {"Zn on Y": {"energy_in_the_laboratory_eV": 174, "eV_Å²": {"r²SCAN": 347.0, "ZBL": 397.0}}, "Y on Zn": {"energy_in_the_laboratory_eV": 236, "eV_Å²": {"r²SCAN": 472.0, "ZBL": 540.0}}}}, {"energy_eV": 300, "area_Å²": {"r²SCAN": 2.5, "LDA": 2.49, "PBE0": 2.5, "ωB97M-V": 2.51, "MP2": 2.5, "CCSD(T)": 2.5, "ZBL": 2.81, "Kr–C": 2.75, "Molière": 3.19}, "formulas'_errors_in_%_of_r²SCAN's_area": {"ZBL": 12.4, "Kr–C": 9.9, "Molière": 27.6}, "nuclear_stopping": {"Zn on Y": {"energy_in_the_laboratory_eV": 521, "eV_Å²": {"r²SCAN": 636.0, "ZBL": 714.0}}, "Y on Zn": {"energy_in_the_laboratory_eV": 708, "eV_Å²": {"r²SCAN": 864.0, "ZBL": 972.0}}}}, {"energy_eV": 1000, "area_Å²": {"r²SCAN": 1.39, "LDA": 1.39, "PBE0": 1.39, "ωB97M-V": 1.39, "MP2": 1.39, "CCSD(T)": 1.39, "ZBL": 1.48, "Kr–C": 1.46, "Molière": 1.73}, "formulas'_errors_in_%_of_r²SCAN's_area": {"ZBL": 6.3, "Kr–C": 4.6, "Molière": 24.1}, "nuclear_stopping": {"Zn on Y": {"energy_in_the_laboratory_eV": 1735, "eV_Å²": {"r²SCAN": 1180.0, "ZBL": 1250.0}}, "Y on Zn": {"energy_in_the_laboratory_eV": 2360, "eV_Å²": {"r²SCAN": 1610.0, "ZBL": 1710.0}}}}, {"energy_eV": 3000, "area_Å²": {"r²SCAN": 0.739, "LDA": 0.737, "PBE0": 0.739, "ωB97M-V": 0.739, "MP2": 0.74, "CCSD(T)": 0.74, "ZBL": 0.752, "Kr–C": 0.744, "Molière": 0.861}, "formulas'_errors_in_%_of_r²SCAN's_area": {"ZBL": 1.7, "Kr–C": 0.6, "Molière": 16.5}, "nuclear_stopping": {"Zn on Y": {"energy_in_the_laboratory_eV": 5206, "eV_Å²": {"r²SCAN": 1880.0, "ZBL": 1910.0}}, "Y on Zn": {"energy_in_the_laboratory_eV": 7079, "eV_Å²": {"r²SCAN": 2560.0, "ZBL": 2600.0}}}}]}, "electronic_states": {"about": "In r²SCAN. The screening is the energy as a share of the bare nuclei's repulsion. The spin is the excess of electrons with one spin over those with the other, or 2S. Where S² is well over S(S + 1), the determinant mixes several spin states, and its spin needn't be the true ground state's. Other methods' spins are given where their lowest configuration's differs. A dipole is positive if the second atom's end is. The next configuration's energy is over the lowest's, and is given only where one that was run lies within 1 eV. It has to differ in its numbers of σ, π, δ or φ electrons, or of doubly filled orbitals.", "values": [{"distance_Å": 0.25, "screening": 0.175, "electrons": "27 σ, 30 π, 12 δ", "spin": 3, "S²": 3.75, "highest_filled_level_eV": -4.12, "dipole_D": -1.33, "spin_in_other_methods": {"PBE0": 1, "ωB97M-V": 1, "Hartree–Fock": 1}, "next_configuration_eV": 0.39, "starts_tried": 13}, {"distance_Å": 0.3, "screening": 0.135, "electrons": "29 σ, 28 π, 12 δ", "spin": 1, "S²": 0.75, "highest_filled_level_eV": -4.36, "dipole_D": 2.15, "next_configuration_eV": 0.08, "starts_tried": 10}, {"distance_Å": 0.35, "screening": 0.106, "electrons": "28 σ, 29 π, 12 δ", "spin": 1, "S²": 0.75, "highest_filled_level_eV": -4.29, "dipole_D": 4.32, "starts_tried": 9}, {"distance_Å": 0.4, "screening": 0.0844, "electrons": "29 σ, 28 π, 12 δ", "spin": 1, "S²": 0.75, "highest_filled_level_eV": -3.16, "dipole_D": -0.93, "next_configuration_eV": 0.2, "starts_tried": 7}, {"distance_Å": 0.45, "screening": 0.0676, "electrons": "28 σ, 29 π, 12 δ", "spin": 1, "S²": 0.76, "highest_filled_level_eV": -2.52, "dipole_D": 3.38, "next_configuration_eV": 0.49, "starts_tried": 15}, {"distance_Å": 0.5, "screening": 0.055, "electrons": "28 σ, 29 π, 12 δ", "spin": 1, "S²": 0.76, "highest_filled_level_eV": -3.39, "dipole_D": 2.65, "next_configuration_eV": 0.4, "starts_tried": 21}, {"distance_Å": 0.6, "screening": 0.0371, "electrons": "29 σ, 30 π, 10 δ", "spin": 5, "S²": 8.75, "highest_filled_level_eV": -3.64, "dipole_D": 3.87, "spin_in_other_methods": {"LDA": 3, "PBE0": 3, "ωB97M-V": 3, "MP2": 3, "CCSD(T)": 3}, "next_configuration_eV": 0.16, "starts_tried": 26}, {"distance_Å": 0.7, "screening": 0.0237, "electrons": "30 σ, 30 π, 9 δ", "spin": 3, "S²": 3.78, "highest_filled_level_eV": -3.63, "dipole_D": 4.4, "next_configuration_eV": 0.82, "starts_tried": 24}, {"distance_Å": 0.8, "screening": 0.0156, "electrons": "30 σ, 30 π, 9 δ", "spin": 3, "S²": 3.78, "highest_filled_level_eV": -3.28, "dipole_D": 4.93, "next_configuration_eV": 0.68, "starts_tried": 19}, {"distance_Å": 0.9, "screening": 0.0107, "electrons": "30 σ, 30 π, 9 δ", "spin": 3, "S²": 3.77, "highest_filled_level_eV": -3.19, "dipole_D": 5.41, "next_configuration_eV": 0.54, "starts_tried": 23}, {"distance_Å": 1.0, "screening": 0.00759, "electrons": "30 σ, 30 π, 9 δ", "spin": 3, "S²": 3.77, "highest_filled_level_eV": -3.14, "dipole_D": 5.77, "next_configuration_eV": 0.41, "starts_tried": 24}, {"distance_Å": 1.1, "screening": 0.00544, "electrons": "30 σ, 30 π, 9 δ", "spin": 3, "S²": 3.77, "highest_filled_level_eV": -3.06, "dipole_D": 5.97, "spin_in_other_methods": {"MP2": 1}, "next_configuration_eV": 0.26, "starts_tried": 20}, {"distance_Å": 1.2, "screening": 0.00392, "electrons": "30 σ, 30 π, 9 δ", "spin": 3, "S²": 3.77, "highest_filled_level_eV": -3.1, "dipole_D": 5.57, "spin_in_other_methods": {"LDA": 1, "ωB97M-V": 1, "MP2": 1, "CCSD(T)": 1}, "next_configuration_eV": 0.12, "starts_tried": 22}, {"distance_Å": 1.3, "screening": 0.00284, "electrons": "30 σ, 30 π, 9 δ", "spin": 3, "S²": 3.76, "highest_filled_level_eV": -3.24, "dipole_D": 4.76, "spin_in_other_methods": {"LDA": 1, "PBE0": 1, "ωB97M-V": 1, "MP2": 1, "CCSD(T)": 1}, "next_configuration_eV": 0.02, "starts_tried": 20}, {"distance_Å": 1.4, "screening": 0.00207, "electrons": "31 σ, 30 π, 8 δ", "spin": 3, "S²": 3.76, "highest_filled_level_eV": -3.37, "dipole_D": 3.95, "spin_in_other_methods": {"LDA": 1, "PBE0": 1, "ωB97M-V": 1, "MP2": 1, "CCSD(T)": 1}, "next_configuration_eV": 0.01, "starts_tried": 21}, {"distance_Å": 1.5, "screening": 0.00152, "electrons": "31 σ, 30 π, 8 δ", "spin": 3, "S²": 3.76, "highest_filled_level_eV": -3.47, "dipole_D": 3.2, "spin_in_other_methods": {"MP2": 1}, "next_configuration_eV": 0.08, "starts_tried": 20}, {"distance_Å": 1.6, "screening": 0.00112, "electrons": "31 σ, 30 π, 8 δ", "spin": 3, "S²": 3.76, "highest_filled_level_eV": -3.56, "dipole_D": 2.34, "next_configuration_eV": 0.22, "starts_tried": 21}, {"distance_Å": 1.8, "screening": 0.000596, "electrons": "31 σ, 30 π, 8 δ", "spin": 3, "S²": 3.76, "highest_filled_level_eV": -3.57, "dipole_D": 2.12, "next_configuration_eV": 0.57, "starts_tried": 19}, {"distance_Å": 2.0, "screening": 0.000296, "electrons": "31 σ, 30 π, 8 δ", "spin": 3, "S²": 3.76, "highest_filled_level_eV": -3.6, "dipole_D": 1.89, "next_configuration_eV": 0.78, "starts_tried": 20}, {"distance_Å": 2.2, "screening": 0.00012, "electrons": "31 σ, 30 π, 8 δ", "spin": 3, "S²": 3.76, "highest_filled_level_eV": -3.65, "dipole_D": 1.78, "next_configuration_eV": 0.52, "starts_tried": 22}, {"distance_Å": 2.4, "screening": 2.35e-05, "electrons": "31 σ, 30 π, 8 δ", "spin": 3, "S²": 3.76, "highest_filled_level_eV": -3.52, "dipole_D": 1.79, "spin_in_other_methods": {"ωB97M-V": 1, "CCSD(T)": 1}, "next_configuration_eV": 0.43, "starts_tried": 22}, {"distance_Å": 2.6, "screening": -2.07e-05, "electrons": "31 σ, 30 π, 8 δ", "spin": 3, "S²": 3.76, "highest_filled_level_eV": -3.34, "dipole_D": 1.83, "spin_in_other_methods": {"LDA": 1, "PBE0": 1, "ωB97M-V": 1, "MP2": 1, "CCSD(T)": 1}, "next_configuration_eV": 0.08, "starts_tried": 21}, {"distance_Å": 2.8, "screening": -4.48e-05, "electrons": "32 σ, 29 π, 8 δ", "spin": 1, "S²": 1.35, "highest_filled_level_eV": -3.61, "dipole_D": 0.21, "next_configuration_eV": 0.08, "starts_tried": 19}]}, "convergence_with_the_basis": [{"distance_Å": 0.45, "r²SCAN_eV": {"double_zeta": 2559.8, "triple_zeta": 2531.1, "quadruple_zeta": 2527.3}, "triple_over_quadruple_in_%": 0.1}, {"distance_Å": 0.8, "r²SCAN_eV": {"double_zeta": 331.2, "triple_zeta": 329.0, "quadruple_zeta": 328.4}, "triple_over_quadruple_in_%": 0.2}, {"distance_Å": 1.4, "r²SCAN_eV": {"double_zeta": 25.1, "triple_zeta": 24.88, "quadruple_zeta": 24.8}, "triple_over_quadruple_in_%": 0.4}, {"distance_Å": 2.0, "r²SCAN_eV": {"double_zeta": 2.5, "triple_zeta": 2.492, "quadruple_zeta": 2.48}, "triple_over_quadruple_in_%": 0.5}], "against_VASP": {"about": "How close VASP's PAW files can come. These are other runs than those above: r²SCAN without spin and with Fermi smearing of 0.3 eV, for the pair and its atoms, so that both codes treat spin and occupations alike. The values are free energies. VASP had its PBE-made files, a cubic box of 11 Å and the stated cutoff. Its error is against PySCF with all electrons, and includes those of its frozen cores, its overlapping spheres, its cutoff and its box, and that of PySCF's basis. The box's reached 3.5% in tests with Cs, at 3 eV. VASP's error is given as a percentage only where the all-electron repulsion is over 3 eV. A null is a run that didn't converge or finish, as VASP's may not where its spheres overlap far.", "values": [{"distance_Å": 0.9, "all_electrons_eV": 201.2, "VASP_eV": {"Zn and Y_sv at 400 eV": 261.0, "Zn_sv_GW and Y_sv_GW at 900 eV": 250.1}, "error_in_%": {"Zn and Y_sv at 400 eV": 29.8, "Zn_sv_GW and Y_sv_GW at 900 eV": 24.3}}, {"distance_Å": 1.0, "all_electrons_eV": 128.0, "VASP_eV": {"Zn and Y_sv at 400 eV": 162.3, "Zn_sv_GW and Y_sv_GW at 900 eV": 148.8}, "error_in_%": {"Zn and Y_sv at 400 eV": 26.8, "Zn_sv_GW and Y_sv_GW at 900 eV": 16.3}}, {"distance_Å": 1.1, "all_electrons_eV": 83.28, "VASP_eV": {"Zn and Y_sv at 400 eV": 101.0, "Zn_sv_GW and Y_sv_GW at 900 eV": 90.23}, "error_in_%": {"Zn and Y_sv at 400 eV": 21.3, "Zn_sv_GW and Y_sv_GW at 900 eV": 8.3}}, {"distance_Å": 1.2, "all_electrons_eV": 54.87, "VASP_eV": {"Zn and Y_sv at 400 eV": 64.46, "Zn_sv_GW and Y_sv_GW at 900 eV": 56.72}, "error_in_%": {"Zn and Y_sv at 400 eV": 17.5, "Zn_sv_GW and Y_sv_GW at 900 eV": 3.4}}, {"distance_Å": 1.3, "all_electrons_eV": 36.5, "VASP_eV": {"Zn and Y_sv at 400 eV": 42.28, "Zn_sv_GW and Y_sv_GW at 900 eV": 36.84}, "error_in_%": {"Zn and Y_sv at 400 eV": 15.8, "Zn_sv_GW and Y_sv_GW at 900 eV": 0.9}}, {"distance_Å": 1.4, "all_electrons_eV": 24.56, "VASP_eV": {"Zn and Y_sv at 400 eV": 27.98, "Zn_sv_GW and Y_sv_GW at 900 eV": 24.56}, "error_in_%": {"Zn and Y_sv at 400 eV": 13.9, "Zn_sv_GW and Y_sv_GW at 900 eV": 0.0}}, {"distance_Å": 1.5, "all_electrons_eV": 16.74, "VASP_eV": {"Zn and Y_sv at 400 eV": 18.59, "Zn_sv_GW and Y_sv_GW at 900 eV": 16.72}, "error_in_%": {"Zn and Y_sv at 400 eV": 11.1, "Zn_sv_GW and Y_sv_GW at 900 eV": -0.1}}, {"distance_Å": 1.6, "all_electrons_eV": 11.55, "VASP_eV": {"Zn and Y_sv at 400 eV": 12.46, "Zn_sv_GW and Y_sv_GW at 900 eV": 11.55}, "error_in_%": {"Zn and Y_sv at 400 eV": 7.9, "Zn_sv_GW and Y_sv_GW at 900 eV": 0.0}}, {"distance_Å": 1.8, "all_electrons_eV": 5.596, "VASP_eV": {"Zn and Y_sv at 400 eV": 5.808, "Zn_sv_GW and Y_sv_GW at 900 eV": 5.6}, "error_in_%": {"Zn and Y_sv at 400 eV": 3.8, "Zn_sv_GW and Y_sv_GW at 900 eV": 0.1}}, {"distance_Å": 2.0, "all_electrons_eV": 2.631, "VASP_eV": {"Zn and Y_sv at 400 eV": 2.708, "Zn_sv_GW and Y_sv_GW at 900 eV": 2.632}}, {"distance_Å": 2.2, "all_electrons_eV": 1.083, "VASP_eV": {"Zn and Y_sv at 400 eV": 1.116, "Zn_sv_GW and Y_sv_GW at 900 eV": 1.087}}]}, "notes_on_the_results": {"doubts": ["At 1.8, 2.4 Å a coupled-cluster amplitude is over 0.25, so one determinant describes the pair poorly, and MP2 and CCSD(T) are less sure there."]}, "run_times": ["a free atom's levels in PySCF, in r²SCAN and then Hartree–Fock, to choose its frozen core, 2 runs (1 atoms): 3 to 4 s each on 16 vCPUs (AMD EPYC).", "all-electron runs of a free atom in PySCF: a search of its configurations in r²SCAN, and then LDA, PBE0, ωB97M-V, Hartree–Fock, MP2 and CCSD(T), 2 runs (1 atoms): 11 to 101 s each on 16 vCPUs (AMD EPYC).", "all-electron runs of the pair at each distance in PySCF: a search of its configurations in r²SCAN, and then LDA, PBE0, ωB97M-V, Hartree–Fock, MP2 and CCSD(T) (2 atoms): 5,496 s on 32 vCPUs (AMD EPYC).", "a search of the pair's configurations, in all-electron Hartree–Fock in PySCF (2 atoms): 3,544 s on 16 vCPUs (AMD EPYC).", "all-electron runs of a free atom in PySCF, from each high-spin filling of its s and d orbitals: r²SCAN, LDA, PBE0, ωB97M-V, Hartree–Fock, MP2 and CCSD(T) (1 atoms): 120 s on 16 vCPUs (AMD EPYC).", "all-electron r²SCAN single points without spin in PySCF, of the pair and its atoms (2 atoms): 135 s on 16 vCPUs (Intel Xeon)."]}